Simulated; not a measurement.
{"material": "amorphous Si₄₂Al₃₄Sr₂₄ oxide", "nominal_atomic_percent": {"Al": 13.13, "O": 61.39, "Si": 16.22, "Sr": 9.27}, "how_its_cells_were_made": "The learned potential PET-MAD-S 1.6 cooled 6 melts of about 99 atoms (starting temperature 3900 to 4400 K) at 86 to 96 K/ps, with its pressure corrected to DFT's, to 45% of their starting temperature, and then to 300 K in a few ps. VASP, in r²SCAN+rVV10 without spin, then relaxed each glass's atoms and volume at 0 K. Springs kept the hot anions from pairing. So fast a quench leaves more disorder than a real glass has, and the composition may really crystallise or unmix.", "cell": "Number 5 of 6. One cell's values scatter about the glass's.", "atoms_in_the_cell": {"Al": 12, "O": 60, "Si": 16, "Sr": 10}, "structure": {"method": "A learned potential's quench, last relaxed in r²SCAN+rVV10 by our DFT code.", "cubic_cell_side_angstrom": 11.086, "positions_angstrom": {"Al": [[11.0, 2.24, 10.48], [9.41, 6.84, 5.06], [4.32, 1.07, 2.66], [0.0, 5.23, 3.02], [7.37, 3.55, 8.33], [3.66, 1.89, 7.05], [0.56, 8.84, 5.17], [6.49, 1.8, 6.55], [5.56, 6.09, 8.12], [4.98, 6.37, 5.48], [3.55, 7.88, 8.25], [1.24, 3.03, 4.8]], "O": [[7.52, 9.69, 9.24], [10.18, 4.06, 2.13], [7.1, 1.82, 8.25], [10.07, 6.72, 8.58], [5.56, 7.67, 4.46], [4.43, 9.43, 8.24], [9.48, 0.01, 0.09], [4.43, 6.78, 9.47], [9.44, 2.91, 10.91], [3.76, 4.2, 10.49], [6.43, 9.5, 6.34], [6.98, 4.3, 4.1], [5.84, 2.65, 10.67], [3.29, 8.05, 0.41], [6.32, 5.65, 6.37], [5.71, 4.35, 8.65], [4.15, 5.1, 4.58], [5.04, 2.91, 6.18], [3.3, 1.69, 1.35], [7.8, 4.65, 1.18], [3.93, 2.34, 8.72], [2.02, 0.23, 4.77], [0.85, 6.7, 2.39], [6.07, 0.95, 2.45], [0.23, 1.85, 5.66], [7.59, 3.39, 6.52], [4.33, 2.59, 3.63], [8.65, 0.77, 3.05], [1.33, 3.12, 9.88], [0.9, 10.23, 0.03], [1.66, 5.69, 9.94], [9.92, 8.24, 1.28], [4.0, 9.77, 5.69], [8.13, 8.02, 5.12], [9.92, 5.5, 10.98], [6.89, 9.87, 3.72], [10.82, 8.95, 3.61], [10.44, 9.4, 9.23], [2.18, 8.7, 4.4], [5.06, 0.63, 6.96], [0.69, 1.75, 0.91], [5.94, 8.33, 10.87], [1.88, 7.96, 8.18], [0.21, 10.24, 6.2], [7.06, 1.13, 5.02], [10.83, 7.47, 5.85], [4.2, 6.73, 7.01], [1.53, 2.44, 3.22], [1.97, 4.08, 1.17], [8.13, 7.18, 10.32], [2.21, 0.86, 7.25], [0.46, 4.56, 4.55], [8.9, 5.32, 5.65], [0.01, 0.9, 9.37], [3.81, 10.54, 3.14], [8.34, 4.77, 9.0], [9.73, 6.53, 3.33], [2.74, 3.11, 5.74], [5.11, 6.3, 1.14], [6.7, 7.37, 8.31]], "Si": [[4.62, 7.32, 11.04], [4.17, 3.5, 4.93], [10.64, 7.74, 2.56], [7.4, 4.72, 5.58], [1.89, 2.5, 1.67], [7.04, 8.25, 9.63], [9.28, 4.23, 0.75], [4.82, 3.32, 9.65], [9.11, 6.03, 9.64], [5.0, 10.09, 6.9], [6.72, 8.77, 4.9], [2.13, 4.35, 10.59], [1.09, 0.52, 6.11], [7.17, 0.41, 3.55], [3.04, 10.09, 4.46], [10.67, 10.61, 10.2]], "Sr": [[7.61, 7.06, 1.59], [9.14, 2.78, 4.24], [2.46, 0.51, 9.86], [3.27, 7.22, 2.63], [0.77, 7.83, 10.46], [5.66, 3.9, 1.73], [10.67, 10.92, 2.08], [9.16, 8.93, 7.49], [0.91, 5.94, 7.53], [7.38, 0.72, 10.46]]}}, "density": {"method": "The volume that VASP's r²SCAN+rVV10 gave after the learned potential's quench.", "known_error": "It was 4% from the measured density (root mean square) in 45 oxide glasses and dense films.", "g_per_cm3": 3.18}, "thermal_conductivity": {"method": "Calculated by the harmonic theory of Allen and Feldman, in r²SCAN+rVV10 without spin, by our plane-wave PAW DFT code. That relaxed the cell's atoms again at its volume, to 0.003 eV/Å, and found its force constants by perturbation theory, at 500 eV and Γ. They were interpolated to 4×4×4 wavevectors, with the long-ranged forces of the Born charges. A mode's diffusivity sums its couplings to the others by the heat flux, and we gave that sum's delta function a Gaussian's standard deviation of 1.4 meV, which is four spacings of the lower half of the modes. The modes have Bose–Einstein statistics, and the structure is frozen at every temperature. Anharmonicity, the long free paths of sound waves, any electrons' heat and a film's interfaces are left out.", "known_error": "It usually reads low, and it failed its check on films. For about 55 bulk oxide glasses at room temperature, it gave a median 0.8 of the measured value, and 0.65 to 1.1 for eight in ten. About a quarter of those were measured as diffusivities, which we multiplied by our own heat capacities. For 19 oxide and nitride films the median was 0.8 too, but that range was 0.5 to 1.6, and it predicted the changes between one laboratory's films no better than assuming none. In–Zn and In–Ga–Zn oxides read 0.45 to 0.75, and no oxide of Hf or Zr could be checked. Other temperatures are nearly unchecked, and the cold values can be much lower still, as Si₃N₄'s was at 100 K.", "at_300_k_w_per_m_k": 0.669, "along_x_y_and_z_at_300_k_w_per_m_k": [0.644, 0.807, 0.557], "by_temperature_w_per_m_k": {"100 K": 0.358, "150 K": 0.48, "200 K": 0.564, "250 K": 0.625, "300 K": 0.669, "400 K": 0.729, "500 K": 0.765, "600 K": 0.788}}, "dielectric_response": {"method": "Perturbation theory in r²SCAN+rVV10 by our DFT code, on a shifted 2×2×2 mesh, with the ions' part from the harmonic modes at Γ. One soft mode can dominate that part in a cell.", "known_error": "These weren't themselves checked against measurements. In 356 oxide cells both constants were a median 2% above those of a method in VASP, whose static constant erred by about 25% against measured oxides. That one was 1.6 to 1.8 times too high for five of nine films with much La or Zr, and only 0.4 to 0.6 of the four highest measured constants, those of Nb₂O₅, SrTa₂O₆, LaLuO₃ and a bismuth borate.", "electronic_dielectric_constant": 2.58, "static_dielectric_constant": 8.32, "mean_born_charges_e": {"Al": 2.66, "O": -1.74, "Si": 2.98, "Sr": 2.44}}, "run_times": ["r²SCAN+rVV10 relaxation, perturbation theory with a field and Allen–Feldman sums in our DFT code (98 atoms): 383 s on 16 vCPUs (AMD EPYC)."]}